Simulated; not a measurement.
{"formula": "Fe2Mo3O8", "space_group": "Cmc2_1", "property": "each d shell's own U and V, and the gap and moments with them", "method": {"name": "linear response for U and V in r²SCAN, starting from the crystal as relaxed in r²SCAN+U (U = 2.5 eV on Fe and 2.7 eV on Mo)", "program": "dft", "settings": {"element": "Fe"}, "run_in": "r²SCAN+U+V", "as_run": ["The DFT code calculated U and V by linear response in r²SCAN, from small finite shifts of the levels, in the ground state's magnetic order and with no atom moved, and repeated that until they were self-consistent."], "by_quantity": ["band gap, spin moment of Fe: r²SCAN with its own U and V"], "in_general": "U, the repulsion within a d shell, and V, that with the ligands' p shells, come from their occupations' response to shifted levels, self-consistently in r²SCAN, on the ground state's structure and magnetic order. A U belongs to its functional and orbitals, here the 2+ ions'. Gaps missed measured ones by 0.4 eV on average in chlorides, bromides and chalcogenides, and 1 in oxides. MnF₂'s is over 3 eV too narrow. The DFT code calculates the states, their responses and each U and V. Our own scripts take means, gaps and orbitals' shares from its outputs, and the middle of any V that it gives only as a range.", "caveats": ["U and V are calculated, but the orbitals on which they act were chosen here partly for giving gaps nearer to some measured ones, perhaps including this crystal's."]}, "notes": ["The DFT code calculated U and V by linear response in r²SCAN, from small finite shifts of the levels, in the ground state's magnetic order and with no atom moved, and repeated that until they were self-consistent."], "structure": {"cell": {"a": 5.778, "b": 10.014, "c": 10.13}, "sites": [["Fe", "4a", 0, 0.1684, 0], ["Fe", "4a", 0, 0.1685, 0.4403], ["Mo", "4a", 0, 0.3548, 0.7371], ["Mo", "8b", 0.2182, 0.4275, 0.2373], ["O", "4a", 0, 0.0152, 0.8528], ["O", "4a", 0, 0.1654, 0.6345], ["O", "4a", 0, 0.3333, 0.1218], ["O", "4a", 0, 0.4996, 0.3775], ["O", "8b", 0.2342, 0.2449, 0.8471], ["O", "8b", 0.2496, 0.0826, 0.1229]], "relaxed_in": "r²SCAN+U (U = 2.5 eV on Fe and 2.7 eV on Mo)", "starting_structure": "a measured one from the Crystallography Open Database"}, "values": {"mean_U_by_linear_response_in_r²SCAN_in_eV": 7.1, "mean_V_to_the_ligands_by_linear_response_in_r²SCAN_in_eV": 1.17, "band_gap_by_r²SCAN+U+V_in_eV": 2.84, "band_gap_by_r²SCAN+U_with_its_own_U_and_no_V_in_eV": 2.56, "largest_moment_of_an_atom_by_r²SCAN+U+V_in_μB": 3.49}, "notes_on_the_results": {"notes": ["U: Fe1 7.14, Fe2 7.06, Mo1 4.33 and Mo2 4.42 eV. V: Fe–O 1.37 eV at 1.97 Å and 0.88 eV at 2.19 Å, with 1.04 to 1.33 eV at lengths between; Mo–O 0.98 eV at 1.95 Å and 1.00 eV at 2.16 Å, with 0.68 to 1.06 eV at lengths between.", "Raising the d levels of one Fe atom drives electrons out of its shell at 0.0407 per eV with the potential held, and at 0.0323 once the other electrons have responded, on average over the Fe atoms. U is roughly the difference of those two rates' reciprocals.", "Occupations of the natural d orbitals, out of 1: Fe2, 6.16 electrons, majority 0.99 × 5 and minority 0.99, 0.06 × 3, 0.02; Fe1, 6.14 electrons, majority 1.00 × 5 and minority 0.98, 0.08, 0.06, 0.02 × 2; Mo1, 4.07 electrons, majority 0.87, 0.79, 0.35, 0.31, 0.27 and minority 0.35, 0.33, 0.29 × 2, 0.21. The other atoms' are left out.", "Band gap: U and V give 2.84 eV, the same U alone gives 2.56 eV, and plain r²SCAN gives 0.31 eV.", "Moments within atomic spheres, with U and V, with the same U alone and with neither, in turn: Fe1 3.49, 3.51 and 3.48; Fe2 3.37, 3.39 and 3.29; Mo1 0.66, 0.69 and 0.02; Mo2 0.31, 0.32 and 0.02 μB.", "Within 0.3 eV of the k-mesh's band edges, the valence band is 66% Mo d, 28% O p and 4% Fe d, and the conduction band 72% Mo d and 23% O p. Here d is counted on the 2+ ions' orbitals."]}, "run_times": {"this_calculation": ["r²SCAN+U+V self-consistent Hubbard parameters by finite-difference linear response in the cell and a supercell, with ground states and bands (208 atoms, 1 k-point, spin-polarised): 6.9 h on 60 vCPUs (Intel Xeon)."]}}